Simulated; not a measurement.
{"subject": "A step of wet etching: the Si–N bond of Si(NHSiH₃)(OSiH₃)(OH)–NHSiH₃, attacked in water by HF₂⁻, with 3 further water molecules", "context": "The cluster is a free molecule that stands for one site of silicon oxynitride, with no lattice to hold it. The etchant is met in buffered and dilute HF. Clusters and etchants are crossed systematically, so this needn't be a workable etch, and one step's rate isn't a film's etch rate.", "cluster_smiles": "O[Si:1](N[SiH3])(O[SiH3])[NH:2][SiH3]", "etchant_smiles": "[F-:3].F", "numbered_atoms": "1 is the centre, 2 leaves it, and 3 or an atom like it attacks. Protons on N, O, S and halogens are free to move, so the names are of the starting forms.", "total_charge": -1, "method": {"search": "A learned potential (OrbMol-v2), with a correction for the solvent that we fitted to DFT, searched at random for the complexes, intermediates and saddles, with protons passing directly or by way of the other molecules. It kept only paths on which the named etchant breaks the named bond, though a water may bind the centre too, and which leave the cluster's other bonds whole. So an attack by another of the molecules, on another bond or on a capping group may be faster. Most of that search ran on a quicker network that we taught to copy the potential, which then refined the lowest. All structures are closed shells, so no path by way of radicals, or of the solid's own electrons and holes, was searched.", "structures_and_vibrations": "B3LYP-D4 in PySCF, in a C-PCM continuum of water with SMD's radii (but at least 2 Å for metals), then converged the lowest candidates, followed each saddle downhill to both its ends by relaxations in short steps, and gave the vibrations, by differences of its forces. Its basis is def2-SVP on H to F, and def2-TZVP on heavier atoms without the main groups' f functions, with diffuse functions on N, chalcogens and halogens. Every structure, vibration and energy here is from DFT or beyond. ", "energies": "Final energies are single points by PySCF, in the def2-TZVPD basis with density fitting, in SMD's continuum of water at 25 °C, with SMD18's radii for Br and I and at least 2 Å for each metal. Elements past Kr have def2's scalar-relativistic core potentials, and there is no other relativity, no spin–orbit coupling and no counterpoise correction. The second continuum is C-PCM, with 1.2 times the van der Waals radii (1.32 Å for H, and at least 2.4 Å for metals) and no surface tensions. The values in a vacuum are on the same structures. There most ions with two or more negative charges don't bind their last electrons, which only the basis holds in. CCSD(T) is a composite estimate of its basis limit in a vacuum, with ωB97M-V's solvation energy added: Hartree–Fock in quadruple zeta, MP2's correlation extrapolated from triple and quadruple zeta (both by PySCF), and Psi4's DLPNO-CCSD(T) less its local MP2 in triple zeta, with its normal cut-offs, but for a tight one on pairs and looser ones on triples. The bases are jun-cc-pV(n+d)Z for H, B to F and Al to Cl, cc-pwCVnZ for the d block, and aug-cc-pwCVnZ less its highest diffuse shell for the heavier p block, with core potentials from Cu on. The d block's outer cores and the heavier p block's d shells are correlated, and other cores are frozen. On 14 small reactions of ours, the local approximation was 0.014 eV (0.6% of their mean size) from canonical CCSD(T) on average, and at most 0.04 eV (3%), and bound every complex a little too weakly.", "charges_and_bond_orders": "Charges, Wiberg's bond orders (both in intrinsic atomic orbitals) and frontier levels are ωB97M-V's in SMD. Atoms are numbered by their lines in that point's own structure, and angles are in degrees.", "free_energies": "A free energy adds to each method's energy the zero-point and thermal terms of a rigid rotor and harmonic oscillator, with Grimme's free-rotor entropy for soft modes, at 1 mol/L. Each state is the lowest arrangement that was found for it, with no symmetry number or entropy of conformers, so values are for one bond. Changes of conformer and of hydrogen bonds, the moves of protons away from an intermediate's centre or within the reactants' and products' complexes, and a metal's uptake of water are all taken to be fast.", "barriers_and_rates": "The barrier is the largest rise in free energy along the path, from the separate reactants, their complex, or any intermediate that is reached before that rise's top. B3LYP-D4, with estimated thermal terms, judges which minima off the path are so reached. But where such a minimum seemed deep enough to raise the barrier, and its way in lay within about 30 kJ/mol of that top, ωB97M-V at 25 °C settles it for all methods. Every method's barrier is along the path that is lowest by ωB97M-V, which needn't be its own lowest. Rates are Eyring's, with no tunnelling or recrossing. The continuum is that of pure water at 25 °C at every temperature, which is a rough stand-in for a hot or concentrated bath, and its own entropy is counted in the energy. Bringing molecules together costs a gas's entropy here, so a barrier from the separate reactants probably grows too fast with temperature, by roughly 15 kJ/mol in 100 K, and these rates give no reliable activation energy."}, "known_errors": "These calculations missed their check against measurements, in every method. On 31 measured rates of molecules in water, ωB97M-V's barriers are 13 kJ/mol (17%) off on average, which is over a hundredfold in rate. It orders 49 of 53 clearly different pairs of molecules' rates rightly, but its differences are about as far off as the measured ones are large. Against 19 etch rates of Si, Ge and their compounds, each taken as one site's barrier, it's 27 kJ/mol (30%) off, and orders only 16 of 21 clear pairs rightly, so it doesn't predict selectivities. Its 22 activation energies are 30 kJ/mol (51%) too low on average. No molecule tested an oxidation, fluoride's attack on Si, or any bond of Si or Ge but Si–O, and nothing tested HfO₂, ZrO₂, a low-k film or any III–V compound but AlN. For Si–N bonds, ωB97M-V's barriers are 38 kJ/mol (40%) too low on average against six etch rates of silicon nitride, and they wrongly make it faster than silica in dilute HF. In our own tests, three new searches in place of the one, with an earlier and less thorough way of following them up, moved 102 barriers by 4 kJ/mol (6%) on average, 13 of them by over 10, and by at most 26. Converging and vibrating the structures again in a triple-zeta basis on every atom moved 21 smaller cases' barriers by 1.2 kJ/mol (1.4%) on average, and by at most 4. The forces leave out the grid's response. Adding it, on a finer grid, moved 34 structures' free energies by 0.3 kJ/mol on average (0.4% of a typical barrier), and by at most 3.", "separate_reactants": {"about": "The zero of every level is the cluster alone at 1 mol/L, and the etchant together with its waters at 1 mol/L, each in the continuum. The etchant's waters are arranged as in a further search, for forms with fewer hydrogen bonds, whose softer vibrations lower the free energy. ", "cluster": {"centre": "Si2", "centre's_charge": 1.85, "centre's_neighbours": [{"atoms": "Si2–N5", "group": "NH(Si), which leaves", "length_ang": 1.708, "bond_order": 0.77, "charge": -1.2, "hydrogen_bonds_accepted": 0}, {"atoms": "Si2–O1", "group": "OH", "length_ang": 1.646, "bond_order": 0.75, "charge": -0.9, "hydrogen_bonds_accepted": 0, "angle_from_the_leaving_atom": 115}, {"atoms": "Si2–N3", "group": "NH(Si)", "length_ang": 1.704, "bond_order": 0.78, "charge": -1.2, "hydrogen_bonds_accepted": 0, "angle_from_the_leaving_atom": 110}, {"atoms": "Si2–O7", "group": "O(Si)", "length_ang": 1.642, "bond_order": 0.69, "charge": -1.02, "hydrogen_bonds_accepted": 0, "angle_from_the_leaving_atom": 104}], "highest_filled_eV": -9.837, "lowest_empty_eV": 0.784}, "etchant_with_its_waters": {"molecules": "HF₂⁻ + 3 H₂O", "highest_filled_eV": -11.33, "imaginary_modes_counted_as_real_per_cm": ["52i"]}}, "mechanism": "associative: the centre takes a new group, and the bond breaks afterwards", "lowest_path_found": [{"point": "the reactants' complex", "molecules": "Si₄H₁₂N₂O₂ + HF₂⁻ + 3 H₂O", "free_energy_at_25_C_kJ_per_mol": {"ωB97M-V": 31.3, "PBE0-D3(BJ)": 23.4, "r²SCAN-D4": 18.9, "LC-ωPBE-D3(BJ)": 34.2, "ωB97M-V in C-PCM": 24.7}, "energy_without_thermal_terms_by_ωB97M-V_kJ_per_mol": -47.5, "centre": "Si2", "centre's_charge": 1.84, "centre's_neighbours": [{"atoms": "Si2–N7", "group": "NH(Si), which leaves", "length_ang": 1.706, "bond_order": 0.77, "charge": -1.21, "hydrogen_bonds_accepted": 0}, {"atoms": "Si2–O1", "group": "OH", "length_ang": 1.627, "bond_order": 0.8, "charge": -0.93, "hydrogen_bonds_accepted": 0, "angle_from_the_leaving_atom": 117}, {"atoms": "Si2–N3", "group": "NH(Si)", "length_ang": 1.729, "bond_order": 0.73, "charge": -1.19, "hydrogen_bonds_accepted": 1, "angle_from_the_leaving_atom": 108}, {"atoms": "Si2–O5", "group": "O(Si)", "length_ang": 1.641, "bond_order": 0.7, "charge": -1.01, "hydrogen_bonds_accepted": 0, "angle_from_the_leaving_atom": 105}]}, {"point": "saddle 1", "what": "Between the two ends of its descents, Si2–F9 forms.", "unstable_mode_per_cm": "98i", "that_mode_mostly_changes": ["Si2–F9"], "free_energy_at_25_C_kJ_per_mol": {"ωB97M-V": 52.7, "PBE0-D3(BJ)": 56.6, "r²SCAN-D4": 48.4, "LC-ωPBE-D3(BJ)": 60.8, "ωB97M-V in C-PCM": 53.5}, "energy_without_thermal_terms_by_ωB97M-V_kJ_per_mol": -33.2, "centre": "Si2", "centre's_charge": 1.81, "centre's_neighbours": [{"atoms": "Si2–N7", "group": "NH(Si), which leaves", "length_ang": 1.715, "bond_order": 0.78, "charge": -1.18, "hydrogen_bonds_accepted": 0}, {"atoms": "Si2–O1", "group": "OH", "length_ang": 1.668, "bond_order": 0.7, "charge": -0.87, "hydrogen_bonds_accepted": 1, "angle_from_the_leaving_atom": 117}, {"atoms": "Si2–N3", "group": "NH(Si)", "length_ang": 1.733, "bond_order": 0.73, "charge": -1.17, "hydrogen_bonds_accepted": 1, "angle_from_the_leaving_atom": 120}, {"atoms": "Si2–O5", "group": "O(Si)", "length_ang": 1.673, "bond_order": 0.63, "charge": -1.01, "hydrogen_bonds_accepted": 0, "angle_from_the_leaving_atom": 99}, {"atoms": "Si2–F9", "group": "F", "length_ang": 2.283, "bond_order": 0.18, "charge": -0.62, "hydrogen_bonds_accepted": 2, "angle_from_the_leaving_atom": 82}]}, {"point": "intermediate 1", "what": "an adduct", "molecules": "Si₄H₁₂N₂O₂F⁻ + HF + 3 H₂O", "free_energy_at_25_C_kJ_per_mol": {"ωB97M-V": 35.3, "PBE0-D3(BJ)": 35.0, "r²SCAN-D4": 25.4, "LC-ωPBE-D3(BJ)": 41.7, "ωB97M-V in C-PCM": 33.6}, "energy_without_thermal_terms_by_ωB97M-V_kJ_per_mol": -55.4, "centre": "Si2", "centre's_charge": 1.81, "centre's_neighbours": [{"atoms": "Si2–N7", "group": "NH(Si), which leaves", "length_ang": 1.737, "bond_order": 0.75, "charge": -1.18, "hydrogen_bonds_accepted": 0}, {"atoms": "Si2–O1", "group": "OH", "length_ang": 1.705, "bond_order": 0.65, "charge": -0.87, "hydrogen_bonds_accepted": 1, "angle_from_the_leaving_atom": 120}, {"atoms": "Si2–N3", "group": "NH(Si)", "length_ang": 1.765, "bond_order": 0.68, "charge": -1.16, "hydrogen_bonds_accepted": 1, "angle_from_the_leaving_atom": 122}, {"atoms": "Si2–O5", "group": "O(Si)", "length_ang": 1.751, "bond_order": 0.51, "charge": -1.02, "hydrogen_bonds_accepted": 0, "angle_from_the_leaving_atom": 91}, {"atoms": "Si2–F9", "group": "F", "length_ang": 1.782, "bond_order": 0.43, "charge": -0.64, "hydrogen_bonds_accepted": 1, "angle_from_the_leaving_atom": 89}]}, {"point": "saddle 2", "what": "Between the two ends of its descents, H29 moves from F10 to O12 and H30 moves from O12 to N3.", "unstable_mode_per_cm": "605i", "that_mode_mostly_changes": ["N3–H30", "O12–H30"], "free_energy_at_25_C_kJ_per_mol": {"ωB97M-V": 49.1, "PBE0-D3(BJ)": 47.3, "r²SCAN-D4": 31.9, "LC-ωPBE-D3(BJ)": 53.0, "ωB97M-V in C-PCM": 54.5}, "energy_without_thermal_terms_by_ωB97M-V_kJ_per_mol": -41.4, "centre": "Si2", "centre's_charge": 1.82, "centre's_neighbours": [{"atoms": "Si2–N7", "group": "NH(Si), which leaves", "length_ang": 1.733, "bond_order": 0.76, "charge": -1.18, "hydrogen_bonds_accepted": 0}, {"atoms": "Si2–O1", "group": "OH", "length_ang": 1.672, "bond_order": 0.72, "charge": -0.92, "hydrogen_bonds_accepted": 0, "angle_from_the_leaving_atom": 123}, {"atoms": "Si2–N3", "group": "NH(Si)", "length_ang": 1.808, "bond_order": 0.6, "charge": -1.1, "hydrogen_bonds_accepted": 1, "angle_from_the_leaving_atom": 122}, {"atoms": "Si2–O5", "group": "O(Si)", "length_ang": 1.762, "bond_order": 0.5, "charge": -1.03, "hydrogen_bonds_accepted": 0, "angle_from_the_leaving_atom": 90}, {"atoms": "Si2–F9", "group": "F", "length_ang": 1.772, "bond_order": 0.44, "charge": -0.64, "hydrogen_bonds_accepted": 1, "angle_from_the_leaving_atom": 90}], "other_changing_bonds": [{"atoms": "N3–H30", "length_ang": 1.409, "bond_order": 0.33}, {"atoms": "F10–H29", "length_ang": 1.31, "bond_order": 0.27}, {"atoms": "O12–H29", "length_ang": 1.083, "bond_order": 0.56}, {"atoms": "O12–H30", "length_ang": 1.137, "bond_order": 0.51}]}, {"point": "intermediate 2", "what": "an adduct", "molecules": "Si₄H₁₃N₂O₂F + F⁻ + 3 H₂O", "free_energy_at_25_C_kJ_per_mol": {"ωB97M-V": 13.8, "PBE0-D3(BJ)": 19.8, "r²SCAN-D4": 6.4, "LC-ωPBE-D3(BJ)": 21.2, "ωB97M-V in C-PCM": 17.6}, "energy_without_thermal_terms_by_ωB97M-V_kJ_per_mol": -82.7, "note": "It's the same molecule as intermediate 3, but for its conformer and any protons away from the centre, with a like group named as the one that leaves. So no saddle need be crossed between them.", "centre": "Si2", "centre's_charge": 1.83, "centre's_neighbours": [{"atoms": "Si2–N7", "group": "NH(Si), which leaves", "length_ang": 1.728, "bond_order": 0.77, "charge": -1.18, "hydrogen_bonds_accepted": 0}, {"atoms": "Si2–O1", "group": "OH", "length_ang": 1.655, "bond_order": 0.75, "charge": -0.94, "hydrogen_bonds_accepted": 0, "angle_from_the_leaving_atom": 124}, {"atoms": "Si2–N3", "group": "NH₂(Si)", "length_ang": 2.018, "bond_order": 0.41, "charge": -0.95, "hydrogen_bonds_accepted": 0, "angle_from_the_leaving_atom": 90}, {"atoms": "Si2–O5", "group": "O(Si)", "length_ang": 1.686, "bond_order": 0.62, "charge": -1.01, "hydrogen_bonds_accepted": 1, "angle_from_the_leaving_atom": 121}, {"atoms": "Si2–F9", "group": "F", "length_ang": 1.722, "bond_order": 0.47, "charge": -0.62, "hydrogen_bonds_accepted": 0, "angle_from_the_leaving_atom": 90}]}, {"point": "intermediate 3", "what": "an adduct", "molecules": "Si₄H₁₃N₂O₂F + F⁻ + 3 H₂O", "free_energy_at_25_C_kJ_per_mol": {"ωB97M-V": 14.6, "PBE0-D3(BJ)": 20.6, "r²SCAN-D4": 7.2, "LC-ωPBE-D3(BJ)": 21.9, "ωB97M-V in C-PCM": 18.6}, "energy_without_thermal_terms_by_ωB97M-V_kJ_per_mol": -82.9, "note": "It's the same molecule as intermediate 2, but for its conformer and any protons away from the centre, with a like group named as the one that leaves. So no saddle need be crossed between them.", "centre": "Si2", "centre's_charge": 1.83, "centre's_neighbours": [{"atoms": "Si2–N7", "group": "NH₂(Si), which leaves", "length_ang": 2.017, "bond_order": 0.41, "charge": -0.95, "hydrogen_bonds_accepted": 0}, {"atoms": "Si2–O1", "group": "OH", "length_ang": 1.656, "bond_order": 0.75, "charge": -0.94, "hydrogen_bonds_accepted": 0, "angle_from_the_leaving_atom": 91}, {"atoms": "Si2–N3", "group": "NH(Si)", "length_ang": 1.728, "bond_order": 0.77, "charge": -1.18, "hydrogen_bonds_accepted": 0, "angle_from_the_leaving_atom": 90}, {"atoms": "Si2–O5", "group": "O(Si)", "length_ang": 1.685, "bond_order": 0.62, "charge": -1.01, "hydrogen_bonds_accepted": 1, "angle_from_the_leaving_atom": 86}, {"atoms": "Si2–F9", "group": "F", "length_ang": 1.722, "bond_order": 0.47, "charge": -0.62, "hydrogen_bonds_accepted": 0, "angle_from_the_leaving_atom": 177}]}, {"point": "saddle 3", "what": "Between the two ends of its descents, Si2–N7 breaks.", "unstable_mode_per_cm": "131i", "that_mode_mostly_changes": ["Si2–N7"], "free_energy_at_25_C_kJ_per_mol": {"ωB97M-V": 16.9, "PBE0-D3(BJ)": 24.8, "r²SCAN-D4": 10.0, "LC-ωPBE-D3(BJ)": 28.1, "ωB97M-V in C-PCM": 20.7}, "energy_without_thermal_terms_by_ωB97M-V_kJ_per_mol": -71.7, "centre": "Si2", "centre's_charge": 1.88, "centre's_neighbours": [{"atoms": "Si2–N7", "group": "NH₂(Si), which leaves", "length_ang": 2.528, "bond_order": 0.17, "charge": -0.99, "hydrogen_bonds_accepted": 0}, {"atoms": "Si2–O1", "group": "OH", "length_ang": 1.627, "bond_order": 0.79, "charge": -0.91, "hydrogen_bonds_accepted": 1, "angle_from_the_leaving_atom": 83}, {"atoms": "Si2–N3", "group": "NH(Si)", "length_ang": 1.706, "bond_order": 0.79, "charge": -1.19, "hydrogen_bonds_accepted": 0, "angle_from_the_leaving_atom": 83}, {"atoms": "Si2–O5", "group": "O(Si)", "length_ang": 1.651, "bond_order": 0.68, "charge": -1.0, "hydrogen_bonds_accepted": 1, "angle_from_the_leaving_atom": 81}, {"atoms": "Si2–F9", "group": "F", "length_ang": 1.661, "bond_order": 0.55, "charge": -0.61, "hydrogen_bonds_accepted": 0, "angle_from_the_leaving_atom": 178}]}, {"point": "the products' complex", "molecules": "Si₃H₈NO₂F₂⁻ + SiH₅N + 3 H₂O", "free_energy_at_25_C_kJ_per_mol": {"ωB97M-V": -24.3, "PBE0-D3(BJ)": -11.8, "r²SCAN-D4": -32.1, "LC-ωPBE-D3(BJ)": -7.1, "ωB97M-V in C-PCM": -22.6}, "energy_without_thermal_terms_by_ωB97M-V_kJ_per_mol": -112.6, "centre": "Si2", "centre's_charge": 1.88, "centre's_neighbours": [{"atoms": "Si2–N7", "group": "NH₂(Si), which leaves", "length_ang": 3.855, "bond_order": 0, "charge": -1.0, "hydrogen_bonds_accepted": 1}, {"atoms": "Si2–O1", "group": "OH", "length_ang": 1.681, "bond_order": 0.67, "charge": -0.87, "hydrogen_bonds_accepted": 2}, {"atoms": "Si2–N3", "group": "NH(Si)", "length_ang": 1.729, "bond_order": 0.76, "charge": -1.18, "hydrogen_bonds_accepted": 0}, {"atoms": "Si2–O5", "group": "O(Si)", "length_ang": 1.676, "bond_order": 0.66, "charge": -1.02, "hydrogen_bonds_accepted": 0}, {"atoms": "Si2–F9", "group": "F", "length_ang": 1.734, "bond_order": 0.46, "charge": -0.63, "hydrogen_bonds_accepted": 1}, {"atoms": "Si2–F10", "group": "F", "length_ang": 1.754, "bond_order": 0.44, "charge": -0.64, "hydrogen_bonds_accepted": 0}], "imaginary_modes_counted_as_real_per_cm": ["23i"]}], "barrier": {"at_25_C_kJ_per_mol": {"ωB97M-V": 52.7, "PBE0-D3(BJ)": 56.6, "r²SCAN-D4": 48.4, "LC-ωPBE-D3(BJ)": 60.8, "ωB97M-V in C-PCM": 54.5}, "range_over_the_methods_kJ_per_mol": 12.4, "that_range_as_percent_of_ωB97M-V's_barrier": 24, "by_ωB97M-V_it_runs": "from the separate reactants to saddle 1", "its_parts_by_ωB97M-V_kJ_per_mol": {"energy_in_a_vacuum": -95.2, "the_continuum": 62.0, "zero_point_energy": 18.0, "thermal_enthalpy": -7.7, "minus_T_times_entropy": 75.6}, "the_same_rise_by_the_structures'_B3LYP-D4_kJ_per_mol": 60.2}, "rates": [{"celsius": 25, "barrier_by_ωB97M-V_kJ_per_mol": 52.7, "log10_of_the_rate_per_second_with_1_mol_per_L_of_etchant": {"ωB97M-V": 3.6, "PBE0-D3(BJ)": 2.9, "r²SCAN-D4": 4.3, "LC-ωPBE-D3(BJ)": 2.1, "ωB97M-V in C-PCM": 3.2}, "log10_of_the_dilute_rate_constant_from_the_separate_reactants_by_ωB97M-V_L_per_mol_s": 3.6}, {"celsius": 80, "barrier_by_ωB97M-V_kJ_per_mol": 65.8, "log10_of_the_rate_per_second_with_1_mol_per_L_of_etchant": {"ωB97M-V": 3.1, "PBE0-D3(BJ)": 2.6, "r²SCAN-D4": 3.8, "LC-ωPBE-D3(BJ)": 2.0, "ωB97M-V in C-PCM": 2.6}}], "another_path": {"mechanism": "associative: the centre takes a new group, and the bond breaks afterwards", "points": ["the reactants' complex", "saddle 1", "intermediate 1", {"point": "saddle 4", "what": "Between the two ends of its descents, H29 moves from F10 to O13 and H31 moves from O13 to N7.", "unstable_mode_per_cm": "613i", "that_mode_mostly_changes": ["N7–H31", "O13–H31"], "free_energy_at_25_C_kJ_per_mol": {"ωB97M-V": 51.0, "PBE0-D3(BJ)": 49.5, "r²SCAN-D4": 33.7, "LC-ωPBE-D3(BJ)": 55.4, "ωB97M-V in C-PCM": 54.8}, "energy_without_thermal_terms_by_ωB97M-V_kJ_per_mol": -37.7, "centre": "Si2", "centre's_charge": 1.82, "centre's_neighbours": [{"atoms": "Si2–N7", "group": "NH(Si), which leaves", "length_ang": 1.808, "bond_order": 0.6, "charge": -1.1, "hydrogen_bonds_accepted": 1}, {"atoms": "Si2–O1", "group": "OH", "length_ang": 1.671, "bond_order": 0.72, "charge": -0.92, "hydrogen_bonds_accepted": 0, "angle_from_the_leaving_atom": 115}, {"atoms": "Si2–N3", "group": "NH(Si)", "length_ang": 1.734, "bond_order": 0.76, "charge": -1.18, "hydrogen_bonds_accepted": 0, "angle_from_the_leaving_atom": 122}, {"atoms": "Si2–O5", "group": "O(Si)", "length_ang": 1.761, "bond_order": 0.5, "charge": -1.03, "hydrogen_bonds_accepted": 0, "angle_from_the_leaving_atom": 89}, {"atoms": "Si2–F9", "group": "F", "length_ang": 1.772, "bond_order": 0.44, "charge": -0.64, "hydrogen_bonds_accepted": 1, "angle_from_the_leaving_atom": 88}], "other_changing_bonds": [{"atoms": "N7–H31", "length_ang": 1.412, "bond_order": 0.32}, {"atoms": "F10–H29", "length_ang": 1.311, "bond_order": 0.27}, {"atoms": "O13–H29", "length_ang": 1.083, "bond_order": 0.56}, {"atoms": "O13–H31", "length_ang": 1.136, "bond_order": 0.51}]}, "intermediate 3", "saddle 3", "the products' complex"], "barrier_at_25_C_kJ_per_mol": {"ωB97M-V": 52.7, "PBE0-D3(BJ)": 56.6, "r²SCAN-D4": 48.4, "LC-ωPBE-D3(BJ)": 60.8, "ωB97M-V in C-PCM": 54.8}}, "net_reaction": {"about": "That bond's reaction with the neutral reagent, between separate molecules in the continuum with no explicit water, each at 1 mol/L but for water, which is pure. Against eight measured equilibria, ωB97M-V's net reactions are 28 kJ/mol (109%) too favourable for the four in which HF replaces a borate's OH, and 6 (47%) off on average for the rest. Against the NBS tables (Wagman et al., J. Phys. Chem. Ref. Data 11, Suppl. 2, 1982), ωB97M-V in SMD hydrates a lone HF 14 kJ/mol (43%) too weakly, and a water 4 kJ/mol (16%) too strongly, which by itself makes the side with HF too high.", "smiles": "F + O[Si](N[SiH3])(N[SiH3])O[SiH3] >> N[SiH3] + O[Si](F)(N[SiH3])O[SiH3]", "free_energy_at_25_C_kJ_per_mol": {"ωB97M-V": -69.6, "PBE0-D3(BJ)": -64.3, "r²SCAN-D4": -74.9, "LC-ωPBE-D3(BJ)": -61.7, "CCSD(T)": -70.7, "ωB97M-V in C-PCM": -71.9}, "energy_without_thermal_terms_by_ωB97M-V_kJ_per_mol": -60.5}, "other_saddles_or_held_points": {"about": "These are the structures' own B3LYP-D4 energies, with no thermal terms, above the reactants' complex. None is on the paths above.", "list": [{"between": ["the reactants' complex", "intermediate 2"], "is_a_saddle": true, "energy_kJ_per_mol": 38.6, "changing_bonds_ang": ["Si–F 2.46"]}, {"between": ["the reactants' complex", "intermediate 3"], "is_a_saddle": true, "energy_kJ_per_mol": 41.4, "changing_bonds_ang": ["Si–F 2.51", "N–H 1.48", "F–H 1.03"]}]}, "starts_in_the_search": 9440, "series": ["Si(OH)–NHSiH₃, with NHSiH₃ or OSiH₃ on the centre, in which what changes is the number of OSiH₃ groups on the centre", "Si(NHSiH₃)(OSiH₃)(OH)–NHSiH₃ with each etchant"], "structures_ang": {"the separate cluster": ["O -0.468 2.653 0.608", "Si -0.145 1.068 0.306", "N -0.271 0.276 1.810", "Si 0.622 -1.123 2.308", "N 1.383 0.756 -0.390", "Si 1.707 -0.051 -1.890", "O -1.207 0.523 -0.821", "Si -2.342 -0.632 -1.118", "H -0.572 3.248 -0.150", "H -0.959 0.631 2.475", "H 2.027 -0.804 2.679", "H -0.058 -1.699 3.493", "H 0.669 -2.133 1.222", "H 2.202 1.099 0.114", "H 1.002 -1.356 -1.957", "H 1.283 0.743 -3.073", "H 3.171 -0.278 -1.972", "H -2.071 -1.840 -0.302", "H -2.285 -0.975 -2.557", "H -3.688 -0.106 -0.785"], "the reactants' complex": ["O -1.841 -0.728 -0.499", "Si -0.248 -0.656 -0.822", "N 0.641 -1.464 0.423", "Si 2.385 -1.487 0.475", "O -0.054 -1.386 -2.279", "Si 0.653 -2.619 -3.101", "N 0.428 0.899 -1.008", "Si 1.053 1.608 -2.454", "F -1.755 3.359 0.952", "F 0.366 2.622 1.392", "O -2.389 0.046 3.529", "O 0.199 0.324 2.763", "O -3.105 1.010 1.049", "H -2.282 -0.055 0.098", "H 0.193 -2.294 0.816", "H 2.972 -1.661 -0.880", "H 2.803 -2.619 1.335", "H 2.914 -0.220 1.033", "H 1.097 -3.676 -2.159", "H -0.337 -3.184 -4.048", "H 1.822 -2.109 -3.856", "H 0.459 1.498 -0.174", "H 1.526 2.974 -2.119", "H 2.191 0.832 -3.013", "H 0.030 1.709 -3.529", "H -0.729 3.021 1.166", "H -1.422 0.153 3.321", "H -2.557 0.645 4.271", "H 0.306 -0.325 2.035", "H 0.279 1.198 2.312", "H -2.661 1.886 0.998", "H -2.937 0.699 1.972"], "saddle 1": ["O -1.295 -0.424 -0.988", "Si -0.101 0.527 -0.317", "N 0.356 0.143 1.310", "Si 2.003 -0.191 1.759", "O 1.234 -0.115 -1.094", "Si 1.740 -1.168 -2.236", "N 0.009 2.143 -0.877", "Si 1.272 2.773 -1.872", "F -1.950 1.349 0.742", "F -1.865 3.288 2.078", "O -1.385 -3.178 -0.712", "O -3.252 -0.652 2.062", "O -1.004 -2.387 1.949", "H -0.589 -3.563 -1.108", "H -0.203 0.593 2.035", "H 2.973 0.828 1.280", "H 2.050 -0.214 3.243", "H 2.440 -1.514 1.252", "H 0.989 -0.983 -3.503", "H 1.555 -2.569 -1.776", "H 3.181 -0.925 -2.483", "H -0.703 2.802 -0.569", "H 2.614 2.686 -1.238", "H 1.369 2.087 -3.187", "H 0.966 4.207 -2.117", "H -1.897 2.461 1.504", "H -1.325 -2.214 -0.910", "H -1.130 -2.816 1.073", "H -2.826 0.104 1.602", "H -2.547 -1.334 2.077", "H -0.491 -1.576 1.731", "H -2.187 -0.168 -0.708"], "intermediate 1": ["O 0.418 -0.445 -1.548", "Si 0.957 0.148 -0.043", "N 0.041 -0.308 1.396", "Si -0.839 0.863 2.330", "O -0.015 1.594 -0.212", "Si -1.027 2.345 -1.233", "N 2.413 1.091 0.041", "Si 2.515 2.806 -0.034", "F 1.927 -1.336 0.140", "F -1.291 -4.235 0.728", "O 1.280 -3.950 -0.313", "O -2.052 -1.987 0.553", "O -2.112 -1.319 -2.054", "H 0.874 -1.257 -1.813", "H 0.474 -1.046 1.954", "H -0.083 2.096 2.662", "H -2.118 1.254 1.688", "H -1.181 0.199 3.620", "H -1.291 3.715 -0.721", "H -2.332 1.637 -1.343", "H -0.466 2.464 -2.606", "H 3.288 0.586 0.167", "H 1.833 3.516 1.079", "H 2.001 3.392 -1.301", "H 3.962 3.157 0.049", "H -1.213 -0.916 -1.945", "H 1.484 -3.009 -0.132", "H -2.191 -1.770 -0.410", "H -1.634 -3.241 0.650", "H -1.303 -1.386 0.835", "H -2.704 -0.576 -2.243", "H 0.385 -4.085 0.057"], "saddle 2": ["O 0.240 -0.790 -1.417", "Si 0.748 0.269 -0.227", "N -0.265 0.280 1.270", "Si -0.996 1.797 1.791", "O -0.250 1.567 -0.878", "Si -1.441 1.634 -1.984", "N 2.151 1.274 -0.386", "Si 2.185 2.822 -1.141", "F 1.742 -0.993 0.521", "F -1.294 -3.548 0.854", "O 0.429 -3.557 -1.157", "O -2.188 -1.329 0.838", "O 0.928 -2.941 2.289", "H 0.451 -1.741 -1.292", "H 0.193 -0.200 2.050", "H -0.094 2.963 1.668", "H -2.262 2.049 1.068", "H -1.324 1.621 3.231", "H -2.005 3.011 -1.977", "H -2.549 0.687 -1.678", "H -0.960 1.349 -3.362", "H 3.040 0.898 -0.064", "H 1.430 3.883 -0.427", "H 1.728 2.826 -2.556", "H 3.615 3.250 -1.154", "H 1.284 -2.255 1.690", "H -0.215 -3.624 -0.407", "H -2.556 -1.140 -0.042", "H -1.802 -2.340 0.827", "H -1.327 -0.607 1.010", "H 0.099 -3.221 1.840", "H 1.264 -3.893 -0.798"], "intermediate 2": ["O -0.862 -1.594 0.715", "Si -0.319 -0.050 0.960", "N 0.287 0.083 -0.960", "Si 1.610 1.237 -1.293", "O 1.313 0.085 1.359", "Si 2.086 0.649 2.702", "N -1.297 1.357 0.735", "Si -2.215 2.170 1.955", "F -0.781 -0.090 2.618", "F 0.387 -2.720 -1.295", "O -2.129 0.176 -2.653", "O -1.517 -2.472 -3.029", "O 2.576 -2.379 0.192", "H -0.481 -2.086 -0.055", "H 0.570 -0.872 -1.247", "H 1.523 1.629 -2.721", "H 1.439 2.437 -0.449", "H 2.903 0.573 -1.042", "H 3.507 0.843 2.328", "H 2.013 -0.321 3.821", "H 1.514 1.946 3.137", "H -1.380 1.765 -0.193", "H -1.385 2.691 3.070", "H -2.862 3.334 1.290", "H -3.294 1.338 2.548", "H 1.810 -2.596 -0.394", "H -1.972 -0.788 -2.818", "H -0.752 -2.611 -2.401", "H -1.162 -2.652 -3.912", "H -0.543 0.267 -1.554", "H 2.298 -1.555 0.629", "H -2.885 0.205 -2.046"], "intermediate 3": ["O 1.749 0.558 -0.662", "Si 0.394 -0.372 -0.859", "N 0.239 -1.985 -0.260", "Si 0.590 -3.436 -1.133", "O -0.901 0.397 -1.614", "Si -1.703 0.105 -3.025", "N -0.383 0.326 0.867", "Si -2.166 0.299 0.999", "F 0.975 -0.996 -2.354", "F 1.253 2.628 0.868", "O 1.226 -0.797 3.072", "O -0.469 3.327 -1.049", "O 2.338 1.711 3.031", "H 1.672 1.341 -0.060", "H -0.065 -2.135 0.699", "H 0.285 -4.566 -0.214", "H 2.014 -3.563 -1.539", "H -0.241 -3.609 -2.351", "H -0.921 0.562 -4.200", "H -2.970 0.873 -2.965", "H -2.013 -1.337 -3.169", "H 0.068 -0.173 1.657", "H -2.714 1.520 0.382", "H -2.514 0.272 2.440", "H -2.687 -0.922 0.351", "H -0.036 1.297 0.975", "H 1.868 -1.392 2.656", "H 1.676 0.085 3.100", "H -0.722 2.427 -1.323", "H 0.185 3.168 -0.325", "H 2.057 2.260 3.778", "H 1.917 2.126 2.224"], "saddle 3": ["O 1.814 0.100 -0.272", "Si 0.481 -0.579 -0.912", "N -0.192 -2.006 -0.262", "Si -0.124 -3.598 -0.950", "O -0.518 0.477 -1.695", "Si -1.553 0.362 -2.984", "N -0.622 0.481 1.101", "Si -2.308 0.873 0.848", "F 1.175 -1.306 -2.233", "F 1.670 2.275 1.020", "O 2.571 -1.121 2.247", "O 2.128 1.398 3.426", "O 0.342 3.258 -1.055", "H 1.770 0.968 0.241", "H -0.683 -1.950 0.626", "H -0.896 -4.486 -0.045", "H 1.262 -4.120 -1.056", "H -0.729 -3.653 -2.304", "H -0.801 0.505 -4.253", "H -2.537 1.459 -2.860", "H -2.243 -0.949 -2.960", "H -0.436 -0.138 1.893", "H -2.964 -0.229 0.103", "H -2.386 2.127 0.068", "H -3.044 1.056 2.128", "H -0.016 1.302 1.226", "H 2.358 -0.852 1.332", "H 2.423 -0.293 2.758", "H 1.933 1.797 2.534", "H 1.288 1.437 3.907", "H -0.022 2.409 -1.362", "H 0.860 2.996 -0.255"], "the products' complex": ["O -0.287 0.330 0.822", "Si -0.137 -1.242 0.245", "N 0.673 -2.501 1.110", "Si 2.342 -2.919 1.008", "O -0.837 -1.506 -1.255", "Si -0.301 -1.293 -2.791", "N 1.886 2.028 0.535", "Si 1.552 3.181 -0.728", "F -1.640 -1.646 1.010", "F 1.391 -0.842 -0.519", "O -3.870 -0.064 0.637", "O -2.148 1.797 -0.627", "O -2.062 1.062 2.803", "H 0.513 0.919 0.714", "H 0.105 -3.054 1.748", "H 3.262 -1.829 1.429", "H 2.771 -3.362 -0.344", "H 2.560 -4.062 1.937", "H -1.428 -1.637 -3.695", "H 0.092 0.114 -3.052", "H 0.842 -2.183 -3.115", "H 2.104 2.419 1.453", "H 2.718 4.021 -1.120", "H 1.100 2.428 -1.920", "H 0.475 4.077 -0.243", "H 2.584 1.314 0.315", "H -3.153 -0.720 0.755", "H -3.434 0.636 0.105", "H -1.443 1.297 -0.153", "H -1.979 1.634 -1.566", "H -2.882 0.808 2.344", "H -1.367 0.797 2.155"], "saddle 4": ["O 0.788 -0.063 -1.469", "Si 0.717 -0.325 0.180", "N 2.070 -0.862 1.122", "Si 3.270 0.158 1.818", "O 1.144 1.347 0.526", "Si 1.343 2.702 -0.352", "N -0.904 -0.040 0.930", "Si -1.035 1.156 2.219", "F 0.240 -2.013 -0.074", "F -2.791 -1.206 -2.411", "O -0.376 -1.796 -3.318", "O -2.250 -3.077 -0.531", "O -2.398 0.688 -1.001", "H 0.450 -0.778 -2.051", "H 2.201 -1.866 1.229", "H 3.993 1.013 0.838", "H 4.290 -0.747 2.427", "H 2.785 1.045 2.906", "H 2.467 2.595 -1.320", "H 1.655 3.816 0.583", "H 0.118 3.074 -1.109", "H -1.364 -0.917 1.190", "H -1.169 2.522 1.665", "H 0.074 1.100 3.196", "H -2.296 0.838 2.942", "H -2.543 -2.447 -1.226", "H -0.245 -2.740 -3.141", "H -1.306 -1.611 -3.029", "H -2.593 -0.163 -1.641", "H -1.347 -2.764 -0.321", "H -1.739 0.373 -0.131", "H -3.250 0.989 -0.644"]}, "run_times": ["search by a learned potential (OrbMol-v2) plus a model of solvation (32 atoms): 889 s on 32 vCPUs (AMD EPYC).", "convergence of saddles, with the descents to their ends, by B3LYP-D4 in C-PCM water, in PySCF, 6 runs (32 atoms): 517 to 1,026 s each on 16 vCPUs (AMD EPYC).", "relaxation of the lowest candidates by B3LYP-D4 in C-PCM water, in PySCF, 5 runs (32 atoms): 504 to 685 s each on 16 vCPUs (AMD EPYC, Intel Xeon).", "vibrations by B3LYP-D4 in C-PCM water, in PySCF, 9 runs (32 atoms): 786 to 1,229 s each on 32 vCPUs (AMD EPYC, Intel Xeon).", "def2-TZVPD single points in PySCF, in four functionals in SMD water, and in ωB97M-V also in C-PCM and a vacuum, 11 runs (32 atoms): 703 to 1,372 s each on 8 vCPUs (AMD EPYC, Intel Xeon).", "search by a learned potential (OrbMol-v2) plus a model of solvation, 3 runs (12 to 20 atoms): 118 to 333 s each on 16 vCPUs (AMD EPYC, Intel Xeon).", "relaxation of the lowest candidates by B3LYP-D4 in C-PCM water, in PySCF (20 atoms): 255 s on 8 vCPUs (Intel Xeon).", "vibrations by B3LYP-D4 in C-PCM water, in PySCF, 2 runs (15 to 20 atoms): 201 to 257 s each on 16 vCPUs (AMD EPYC).", "relaxation of the lowest candidates by B3LYP-D4 in C-PCM water, in PySCF, 4 runs (2 to 15 atoms): 12 to 194 s each on 4 vCPUs (AMD EPYC).", "vibrations by B3LYP-D4 in C-PCM water, in PySCF, 3 runs (2 to 12 atoms): 7 to 189 s each on 4 vCPUs (AMD EPYC).", "search by a learned potential (OrbMol-v2) plus a model of solvation, 2 runs (2 to 7 atoms): 11 to 22 s each on 4 vCPUs (AMD EPYC).", "def2-TZVPD single points in PySCF, in four functionals in SMD water, and in ωB97M-V also in C-PCM and a vacuum, 5 runs (2 to 20 atoms): 11 to 310 s each on 4 vCPUs (AMD EPYC, Intel Xeon)."]}